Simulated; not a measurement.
{"material": "amorphous Si₈₂Na₁₂Ca₆ oxide", "nominal_atomic_percent": {"Ca": 2.17, "Na": 4.35, "O": 63.77, "Si": 29.71}, "how_its_cells_were_made": "The learned potential PET-MAD-S 1.6 cooled 6 melts of about 99 atoms (starting temperature 3900 to 4400 K) at 86 to 97 K/ps, with its pressure corrected to DFT's, to 45% of their starting temperature, and then to 300 K in a few ps. VASP, in r²SCAN+rVV10 without spin, then relaxed each glass's atoms and volume at 0 K. Springs kept the hot anions from pairing. So fast a quench leaves more disorder than a real glass has, and the composition may really crystallise or unmix.", "cell": "Number 6 of 6. One cell's values scatter about the glass's.", "atoms_in_the_cell": {"Ca": 2, "Na": 4, "O": 64, "Si": 30}, "structure": {"method": "A learned potential's quench, last relaxed in r²SCAN+rVV10 by our DFT code.", "cubic_cell_side_angstrom": 11.282, "positions_angstrom": {"Ca": [[3.7, 7.45, 2.31], [3.52, 7.38, 10.06]], "Na": [[7.12, 6.73, 3.35], [0.68, 8.21, 2.32], [6.95, 10.93, 9.92], [6.44, 10.4, 6.11]], "O": [[3.76, 10.08, 9.9], [6.89, 3.72, 8.24], [3.78, 11.19, 1.01], [7.03, 3.05, 3.66], [7.86, 1.72, 1.57], [4.33, 4.27, 5.66], [7.82, 8.86, 2.55], [7.5, 1.17, 8.2], [10.53, 4.39, 0.52], [6.75, 5.29, 5.46], [0.08, 6.85, 4.85], [5.91, 7.92, 1.02], [0.25, 1.07, 9.11], [0.9, 5.27, 6.85], [2.45, 8.86, 3.52], [9.39, 10.96, 2.36], [2.4, 7.17, 5.94], [0.15, 7.33, 8.29], [3.53, 11.12, 7.43], [8.02, 10.48, 4.67], [3.79, 3.6, 8.21], [5.81, 3.43, 1.29], [8.1, 8.98, 11.18], [4.89, 6.66, 6.58], [2.79, 1.56, 9.53], [3.48, 4.31, 2.19], [9.46, 2.02, 3.65], [1.56, 11.1, 11.03], [10.08, 8.62, 6.45], [2.74, 8.72, 0.51], [8.07, 1.97, 5.85], [1.08, 2.54, 11.15], [1.06, 0.18, 6.71], [3.77, 3.57, 10.91], [9.69, 6.77, 10.82], [2.31, 6.03, 9.05], [5.36, 1.96, 9.5], [9.39, 2.97, 7.89], [8.66, 5.46, 7.33], [11.16, 5.01, 9.33], [9.04, 4.25, 4.98], [5.37, 2.11, 6.83], [4.75, 10.06, 3.21], [4.89, 6.33, 3.93], [10.47, 1.84, 1.3], [2.94, 11.18, 4.85], [4.26, 9.02, 5.5], [9.83, 0.45, 7.2], [3.63, 8.51, 7.95], [5.83, 10.05, 8.24], [7.04, 6.83, 10.23], [1.8, 6.26, 1.98], [5.47, 1.22, 2.58], [0.96, 3.64, 2.29], [4.92, 5.74, 0.35], [10.04, 8.84, 3.81], [8.7, 4.56, 9.89], [11.08, 9.87, 8.5], [8.96, 8.27, 8.82], [2.83, 2.11, 6.22], [8.75, 6.87, 5.06], [6.3, 10.5, 1.07], [7.48, 5.79, 1.42], [1.88, 5.02, 4.33]], "Si": [[8.77, 1.62, 7.25], [6.45, 6.41, 0.45], [2.92, 10.23, 0.01], [3.49, 9.77, 4.25], [6.26, 2.23, 8.18], [9.29, 1.28, 2.22], [7.06, 9.08, 1.16], [1.98, 4.86, 2.69], [11.24, 0.07, 7.88], [1.38, 1.24, 10.25], [8.44, 4.21, 8.35], [0.12, 3.13, 1.02], [8.39, 2.83, 4.53], [6.55, 2.39, 2.27], [0.9, 5.88, 8.39], [8.31, 5.47, 5.75], [2.59, 0.51, 6.31], [5.16, 5.63, 5.32], [10.38, 8.49, 8.03], [4.47, 4.23, 0.92], [10.09, 7.81, 5.06], [3.77, 7.81, 6.48], [5.05, 11.08, 1.99], [4.27, 10.01, 8.35], [8.46, 7.67, 10.23], [1.34, 6.03, 5.48], [10.07, 5.2, 10.5], [4.04, 3.07, 6.68], [3.89, 2.71, 9.57], [8.78, 9.88, 3.46]]}}, "density": {"method": "The volume that VASP's r²SCAN+rVV10 gave after the learned potential's quench.", "known_error": "It was 4% from the measured density (root mean square) in 45 oxide glasses and dense films.", "g_per_cm3": 2.36}, "thermal_conductivity": {"method": "Calculated by the harmonic theory of Allen and Feldman, in r²SCAN+rVV10 without spin, by our plane-wave PAW DFT code. That relaxed the cell's atoms again at its volume, to 0.003 eV/Å, and found its force constants by perturbation theory, at 500 eV and Γ. They were interpolated to 4×4×4 wavevectors, with the long-ranged forces of the Born charges. A mode's diffusivity sums its couplings to the others by the heat flux, and we gave that sum's delta function a Gaussian's standard deviation of 1.4 meV, which is four spacings of the lower half of the modes. The modes have Bose–Einstein statistics, and the structure is frozen at every temperature. Anharmonicity, the long free paths of sound waves, any electrons' heat and a film's interfaces are left out.", "known_error": "It usually reads low, and it failed its check on films. For about 55 bulk oxide glasses at room temperature, it gave a median 0.8 of the measured value, and 0.65 to 1.1 for eight in ten. About a quarter of those were measured as diffusivities, which we multiplied by our own heat capacities. For 19 oxide and nitride films the median was 0.8 too, but that range was 0.5 to 1.6, and it predicted the changes between one laboratory's films no better than assuming none. In–Zn and In–Ga–Zn oxides read 0.45 to 0.75, and no oxide of Hf or Zr could be checked. Other temperatures are nearly unchecked, and the cold values can be much lower still, as Si₃N₄'s was at 100 K.", "at_300_k_w_per_m_k": 0.894, "along_x_y_and_z_at_300_k_w_per_m_k": [0.851, 0.897, 0.935], "by_temperature_w_per_m_k": {"100 K": 0.451, "150 K": 0.623, "200 K": 0.743, "250 K": 0.829, "300 K": 0.894, "400 K": 0.983, "500 K": 1.04, "600 K": 1.07}}, "dielectric_response": {"method": "Perturbation theory in r²SCAN+rVV10 by our DFT code, on a shifted 2×2×2 mesh, with the ions' part from the harmonic modes at Γ. One soft mode can dominate that part in a cell.", "known_error": "These weren't themselves checked against measurements. In 356 oxide cells both constants were a median 2% above those of a method in VASP, whose static constant erred by about 25% against measured oxides. That one was 1.6 to 1.8 times too high for five of nine films with much La or Zr, and only 0.4 to 0.6 of the four highest measured constants, those of Nb₂O₅, SrTa₂O₆, LaLuO₃ and a bismuth borate.", "electronic_dielectric_constant": 2.24, "static_dielectric_constant": 5.13, "mean_born_charges_e": {"Ca": 2.27, "Na": 1.08, "O": -1.62, "Si": 3.15}}, "run_times": ["r²SCAN+rVV10 relaxation, perturbation theory with a field and Allen–Feldman sums in our DFT code (100 atoms): 459 s on 16 vCPUs (AMD EPYC)."]}